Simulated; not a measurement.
{"formula": "C14H8N2", "space_group": "C2/c", "property": "Bader charges", "method": {"name": "r²SCAN+rVV10, with Bader's analysis of the density", "program": "our DFT code", "known_error": "In our tests on over 100 crystals, our DFT code's and VASP's mean charges of an element differed by 0.01 e in the median, and by about 0.3 e at most, in perchlorates, where our DFT code's match a calculation with all the electrons."}, "notes": ["Sites are numbered by element in the order of the structure's list, and are given only where an element's atoms differ by 0.05 e or more.", "A Bader charge is not an oxidation state: in a salt it's usually smaller, and in an alloy it also counts how the atoms share the space.", "Our own script averages the atoms' charges, and gives any maximum of the density on a bond between two like atoms of a non-metal or metalloid to those atoms.", "The remaining notes are on the crystal's structure and ground state.", "In a crystal of molecules, the gap in r²SCAN+rVV10 was typically 35 to 45% narrower than by G₀W₀ in our tests."], "values": {"mean_charges_e": {"C": 0.13, "H": 0.09, "N": -1.29}, "charges_of_unlike_sites_e": {"C1": 0.93, "C2": 0.0, "C3": 0.08, "C4": -0.03, "C5": -0.01, "C6": -0.03, "C7": -0.01}, "mean_basin_volumes_Å3": {"C": 10.5, "H": 5.9, "N": 21.5}}, "structure": {"cell": {"a": 15.629, "b": 3.778, "c": 16.527, "beta": 102.43}, "sites": [["C", "8f", 0.03, 0.2583, 0.1099], ["C", "8f", 0.0412, 0.4908, 0.7819], ["C", "8f", 0.0444, 0.396, 0.3641], ["C", "8f", 0.1194, 0.3714, 0.7633], ["C", "8f", 0.1229, 0.4019, 0.424], ["C", "8f", 0.1971, 0.366, 0.8229], ["C", "8f", 0.1992, 0.4801, 0.9032], ["H", "8f", 0.119, 0.2741, 0.7016], ["H", "8f", 0.1222, 0.3107, 0.486], ["H", "8f", 0.2566, 0.2698, 0.8069], ["H", "8f", 0.2603, 0.4747, 0.9487], ["N", "8f", 0.0879, 0.1389, 0.0856]], "relaxed_in": "r²SCAN+rVV10", "starting_structure": "a measured one from the Crystallography Open Database"}, "ground_state": {"method": "r²SCAN+rVV10", "program": "our DFT code", "energy_above_hull_meV_per_atom": 256, "magnetic_order": "none"}, "notes_on_the_results": {"notes": ["The remaining notes are on the crystal's structure and ground state.", "Its volume ends 6% smaller than in the measured structure from which it began. The calculation leaves out thermal and zero-point expansion."]}, "run_times": {"this_property": ["Our DFT code, r²SCAN+rVV10 single point with Bader charges (48 atoms, 80 k-points): 25 s on 16 vCPUs (Intel Xeon)."]}}